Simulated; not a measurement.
{"formula": "CsCuPuS3", "space_group": "Cmcm", "property": "band gap", "method": {"name": "HSE06, without phonons or spin–orbit coupling", "program": "dft", "known_error": "We have no test on such magnets, and in our tests on four magnetic dioxides of actinides HSE06 missed the measured gap by 0.3 eV on average."}, "notes": ["The least direct gap is taken within one spin.", "HSE06's band edges were sought on its k-mesh, at points where the ground state's bands lie at or near their edges, and where its own levels pointed to a narrower gap. So a place that symmetry doesn't fix is usually taken from those bands, and is only rough.", "Spin–orbit coupling, which is left out, splits a partly filled f shell, and may change this gap markedly.", "Coordinates of k are in the reciprocal axes of the conventional cell.", "The remaining notes are on the crystal's structure and ground state.", "A partly filled 5f shell has several states in r²SCAN, and a calculation can end in one that is up to 0.1 eV per atom above the lowest, with another gap and another ranking of the magnetic orders.", "r²SCAN puts the filled 5f levels of plutonium too high and the empty ones too low, so the real gap may be much wider than r²SCAN's.", "r²SCAN+rVV10 can choose the wrong magnetic order, or give one to a crystal that really has none."], "caution": "The crystal's structure or ground state is in some doubt; see the notes after the results.", "structure": {"cell": {"a": 3.996, "b": 15.064, "c": 10.293}, "sites": [["Cs", "4c", 0, 0.26, 0.25], ["Cu", "4c", 0, 0.5359, 0.25], ["Pu", "4a", 0, 0, 0], ["S", "4c", 0, 0.949, 0.25], ["S", "8f", 0, 0.3865, 0.559]], "relaxed_in": "r²SCAN+rVV10", "starting_structure": "a calculated one from the Alexandria database"}, "values": {"band_gap_eV": 1.24, "gap_type": "indirect", "valence_top_at": "zone-boundary point k = (0, 1, 0)", "conduction_bottom_at": "near k = (0.33, 0, 0)", "least_direct_gap_eV": 1.56, "least_direct_gap_at": "near k = (0.22, 0, 0)", "band_gap_with_spin_orbit_eV": null}, "ground_state": {"method": "r²SCAN+rVV10", "program": "dft", "energy_above_hull_meV_per_atom": 0, "band_gap_eV": 0.27, "band_gap_with_spin_orbit_eV": 0.23, "magnetic_order": "ferromagnetic", "kind_of_order_is_decided_in_this_method": false}, "notes_on_the_results": {"notes": ["Both edges belong to the majority spin.", "HSE06 with spin–orbit coupling isn't set up here for magnets. The change that the coupling makes in r²SCAN+rVV10 would leave a gap of 1.20 eV, but what it does to this partly filled shell there needn't hold in HSE06.", "The remaining notes are on the crystal's structure and ground state.", "The ground state's moments on plutonium are the spins alone, without the orbital moments that spin–orbit coupling brings. The real moments on plutonium, and their order, may be quite different, or they may vanish.", "The magnetic order is undecided, since the lowest states are too close to rank with confidence."]}, "run_times": {"this_property": ["HSE06 single point with band energies, 2 runs (12 atoms, 24 k-points, bands at 5 k-points, spin-polarised): 3.2 to 19 min each on 16 vCPUs.", "PBEsol+U single point, 3 runs (12 atoms, 10 k-points, spin-polarised): 20 s to 2.8 min each on 4 vCPUs (Intel Xeon), summing to 3.5 min.", "PBEsol+U search for the lowest filling of the orbitals (12 atoms, 10 k-points, spin-polarised, light settings): 5.2 min on 4 vCPUs (Intel Xeon).", "Together these used 6.5 vCPU-hours."]}}